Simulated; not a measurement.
{"series": "on α-cristobalite SiO₂(101) with 4.9 single silanols per nm²: SiH₂L₂ binds at O–H and loses L as HL", "what_changes": "the ligand L", "about": "These values are gathered from the members' own records, and the series may have further members that aren't given here. A pair of members is compared in the methods that have both. The methods disagree on it if two put it in opposite orders, each by more than any stated margin, and it's otherwise too close to tell if one is within that margin. Signs are counted likewise. A percentage is null where the mean size is within the margin. Agreement between methods doesn't show that they're right.", "quantities": [{"quantity": "the barrier from the lowest earlier minimum on the surface to the saddle, in eV", "methods_and_checks": ["Plane-wave PAW DFT on slabs in the DFT code, with no zero-point terms. A learned potential proposed the structures, r²SCAN+rVV10 converged them, and any other method is a single point on those. This sort of step missed our check against measurements. Against 4 measured apparent activation energies, of silanes with silica's OH and of water with Al–CH₃, with zero-point terms added, r²SCAN+rVV10 was off by 0.27 eV on average (31% of their mean size), and too low in 2. On the same structures the error was 0.26 eV (30%) in HSE06-D3(BJ), 0.28 eV (33%) in rev-vdW-DF2, 0.48 eV (56%) in RPBE. Of 5 differences over 0.3 eV between those cases, r²SCAN+rVV10 had the right sign in 3, and was off by 0.45 eV (55%) on average. One reference was measured in supercritical CO₂, and one is our slope through two measured rates. No barrier of a metal precursor, or on a nitride, was checked. As a rough test of energies, one molecule's ligand exchanges in r²SCAN+rVV10 released this share of a whole cycle's measured heat, which includes the film's condensation: 72% for Al₂O₃. RPBE has no dispersion term, so can put a state that dispersion binds, as it does a large adsorbed molecule, far too high. The methods' agreement is therefore also counted without it. A value “on a cluster” is a hybrid's on the slab, corrected to the named method on a cluster that is cut from it, and so isn't independent of that hybrid's."], "members": [{"member": "I", "r²SCAN+rVV10": 0.65, "CCSD(T) on a cluster": 0.81, "HSE06-D3(BJ)": 0.7, "rev-vdW-DF2": 0.67, "RPBE": 0.78, "ωB97M-V": 0.74}, {"member": "NEt₂", "r²SCAN+rVV10": 0.32, "CCSD(T) on a cluster": 0.28, "HSE06-D3(BJ)": 0.36, "rev-vdW-DF2": 0.3, "RPBE": 0.53, "ωB97M-V": 0.23}, {"member": "NHtBu", "r²SCAN+rVV10": 0.38, "CCSD(T) on a cluster": 0.41, "HSE06-D3(BJ)": 0.39, "rev-vdW-DF2": 0.33, "RPBE": 0.49, "ωB97M-V": 0.39}], "agreement": {"margin": 0.03, "all methods but CCSD(T) on a cluster and RPBE": {"on_each_member's_sign": {"agree": 3, "disagree": 0}, "on_each_pair's_order": {"agree": 2, "disagree": 0, "too_close_to_tell": 1}}, "all methods": {"on_each_member's_sign": {"agree": 3, "disagree": 0}, "on_each_pair's_order": {"agree": 2, "disagree": 1}}, "HSE06-D3(BJ) against r²SCAN+rVV10": {"on_each_member's_sign": {"agree": 3, "disagree": 0}, "on_each_pair's_order": {"agree": 2, "disagree": 0, "too_close_to_tell": 1}, "mean_difference": 0.0333, "mean_absolute_difference_as_percent_of_the_mean_size": 7.4, "mean_absolute_difference_in_changes_between_members_as_percent_of_their_mean_size": 12.1}, "rev-vdW-DF2 against r²SCAN+rVV10": {"on_each_member's_sign": {"agree": 3, "disagree": 0}, "on_each_pair's_order": {"agree": 2, "disagree": 0, "too_close_to_tell": 1}, "mean_difference": -0.0167, "mean_absolute_difference_as_percent_of_the_mean_size": 6.7, "mean_absolute_difference_in_changes_between_members_as_percent_of_their_mean_size": 21.2}, "ωB97M-V against r²SCAN+rVV10": {"on_each_member's_sign": {"agree": 3, "disagree": 0}, "on_each_pair's_order": {"agree": 3, "disagree": 0}, "mean_difference": 0.00333, "mean_absolute_difference_as_percent_of_the_mean_size": 14.1, "mean_absolute_difference_in_changes_between_members_as_percent_of_their_mean_size": 54.5}, "CCSD(T) on a cluster against r²SCAN+rVV10": {"on_each_member's_sign": {"agree": 3, "disagree": 0}, "on_each_pair's_order": {"agree": 3, "disagree": 0}, "mean_difference": 0.05, "mean_absolute_difference_as_percent_of_the_mean_size": 17.0, "mean_absolute_difference_in_changes_between_members_as_percent_of_their_mean_size": 60.6}, "RPBE against r²SCAN+rVV10": {"on_each_member's_sign": {"agree": 3, "disagree": 0}, "on_each_pair's_order": {"agree": 2, "disagree": 1}, "mean_difference": 0.15, "mean_absolute_difference_as_percent_of_the_mean_size": 33.3, "mean_absolute_difference_in_changes_between_members_as_percent_of_their_mean_size": 30.3}}}, {"quantity": "the largest rise on the whole way from the reactants to the products, any desorption included, in eV", "methods_and_checks": ["Plane-wave PAW DFT on slabs in the DFT code, with no zero-point terms. A learned potential proposed the structures, r²SCAN+rVV10 converged them, and any other method is a single point on those. This sort of step missed our check against measurements. Against 4 measured apparent activation energies, of silanes with silica's OH and of water with Al–CH₃, with zero-point terms added, r²SCAN+rVV10 was off by 0.27 eV on average (31% of their mean size), and too low in 2. On the same structures the error was 0.26 eV (30%) in HSE06-D3(BJ), 0.28 eV (33%) in rev-vdW-DF2, 0.48 eV (56%) in RPBE. Of 5 differences over 0.3 eV between those cases, r²SCAN+rVV10 had the right sign in 3, and was off by 0.45 eV (55%) on average. One reference was measured in supercritical CO₂, and one is our slope through two measured rates. No barrier of a metal precursor, or on a nitride, was checked. As a rough test of energies, one molecule's ligand exchanges in r²SCAN+rVV10 released this share of a whole cycle's measured heat, which includes the film's condensation: 72% for Al₂O₃. RPBE has no dispersion term, so can put a state that dispersion binds, as it does a large adsorbed molecule, far too high. The methods' agreement is therefore also counted without it. A value “on a cluster” is a hybrid's on the slab, corrected to the named method on a cluster that is cut from it, and so isn't independent of that hybrid's."], "members": [{"member": "I", "r²SCAN+rVV10": 0.65, "CCSD(T) on a cluster": 0.81, "HSE06-D3(BJ)": 0.7, "rev-vdW-DF2": 0.67, "RPBE": 0.99, "ωB97M-V": 0.74}, {"member": "NEt₂", "r²SCAN+rVV10": 0.41, "CCSD(T) on a cluster": 0.45, "HSE06-D3(BJ)": 0.42, "rev-vdW-DF2": 0.36, "RPBE": 0.89, "ωB97M-V": 0.45}, {"member": "NHtBu", "r²SCAN+rVV10": 0.49, "CCSD(T) on a cluster": 0.52, "HSE06-D3(BJ)": 0.52, "rev-vdW-DF2": 0.44, "RPBE": 0.51, "ωB97M-V": 0.52}], "agreement": {"margin": 0.03, "all methods but CCSD(T) on a cluster and RPBE": {"on_each_member's_sign": {"agree": 3, "disagree": 0}, "on_each_pair's_order": {"agree": 3, "disagree": 0}}, "all methods": {"on_each_member's_sign": {"agree": 3, "disagree": 0}, "on_each_pair's_order": {"agree": 2, "disagree": 1}}, "HSE06-D3(BJ) against r²SCAN+rVV10": {"on_each_member's_sign": {"agree": 3, "disagree": 0}, "on_each_pair's_order": {"agree": 3, "disagree": 0}, "mean_difference": 0.03, "mean_absolute_difference_as_percent_of_the_mean_size": 5.8, "mean_absolute_difference_in_changes_between_members_as_percent_of_their_mean_size": 16.7}, "rev-vdW-DF2 against r²SCAN+rVV10": {"on_each_member's_sign": {"agree": 3, "disagree": 0}, "on_each_pair's_order": {"agree": 3, "disagree": 0}, "mean_difference": -0.0267, "mean_absolute_difference_as_percent_of_the_mean_size": 7.7, "mean_absolute_difference_in_changes_between_members_as_percent_of_their_mean_size": 29.2}, "ωB97M-V against r²SCAN+rVV10": {"on_each_member's_sign": {"agree": 3, "disagree": 0}, "on_each_pair's_order": {"agree": 3, "disagree": 0}, "mean_difference": 0.0533, "mean_absolute_difference_as_percent_of_the_mean_size": 10.3, "mean_absolute_difference_in_changes_between_members_as_percent_of_their_mean_size": 25.0}, "CCSD(T) on a cluster against r²SCAN+rVV10": {"on_each_member's_sign": {"agree": 3, "disagree": 0}, "on_each_pair's_order": {"agree": 3, "disagree": 0}, "mean_difference": 0.0767, "mean_absolute_difference_as_percent_of_the_mean_size": 14.8, "mean_absolute_difference_in_changes_between_members_as_percent_of_their_mean_size": 54.2}, "RPBE against r²SCAN+rVV10": {"on_each_member's_sign": {"agree": 3, "disagree": 0}, "on_each_pair's_order": {"agree": 2, "disagree": 1}, "mean_difference": 0.28, "mean_absolute_difference_as_percent_of_the_mean_size": 54.2, "mean_absolute_difference_in_changes_between_members_as_percent_of_their_mean_size": 191.7}}}, {"quantity": "the saddle's energy from the gas, in eV", "methods_and_checks": ["Plane-wave PAW DFT on slabs in the DFT code, with no zero-point terms. A learned potential proposed the structures, r²SCAN+rVV10 converged them, and any other method is a single point on those. This sort of step missed our check against measurements. Against 4 measured apparent activation energies, of silanes with silica's OH and of water with Al–CH₃, with zero-point terms added, r²SCAN+rVV10 was off by 0.27 eV on average (31% of their mean size), and too low in 2. On the same structures the error was 0.26 eV (30%) in HSE06-D3(BJ), 0.28 eV (33%) in rev-vdW-DF2, 0.48 eV (56%) in RPBE. Of 5 differences over 0.3 eV between those cases, r²SCAN+rVV10 had the right sign in 3, and was off by 0.45 eV (55%) on average. One reference was measured in supercritical CO₂, and one is our slope through two measured rates. No barrier of a metal precursor, or on a nitride, was checked. As a rough test of energies, one molecule's ligand exchanges in r²SCAN+rVV10 released this share of a whole cycle's measured heat, which includes the film's condensation: 72% for Al₂O₃. RPBE has no dispersion term, so can put a state that dispersion binds, as it does a large adsorbed molecule, far too high. The methods' agreement is therefore also counted without it. A value “on a cluster” is a hybrid's on the slab, corrected to the named method on a cluster that is cut from it, and so isn't independent of that hybrid's."], "members": [{"member": "I", "r²SCAN+rVV10": 0.16, "CCSD(T) on a cluster": 0.26, "HSE06-D3(BJ)": 0.03, "rev-vdW-DF2": 0.23, "RPBE": 0.99, "ωB97M-V": 0.19}, {"member": "NEt₂", "r²SCAN+rVV10": -0.74, "CCSD(T) on a cluster": -0.76, "HSE06-D3(BJ)": -0.71, "rev-vdW-DF2": -0.66, "RPBE": 0.89, "ωB97M-V": -0.81}, {"member": "NHtBu", "r²SCAN+rVV10": -0.78, "CCSD(T) on a cluster": -0.72, "HSE06-D3(BJ)": -0.82, "rev-vdW-DF2": -0.76, "RPBE": 0.51, "ωB97M-V": -0.73}], "agreement": {"margin": 0.03, "all methods but CCSD(T) on a cluster and RPBE": {"on_each_member's_sign": {"agree": 2, "disagree": 0, "too_close_to_tell": 1}, "on_each_pair's_order": {"agree": 2, "disagree": 1}}, "all methods": {"on_each_member's_sign": {"agree": 0, "disagree": 2, "too_close_to_tell": 1}, "on_each_pair's_order": {"agree": 2, "disagree": 1}}, "HSE06-D3(BJ) against r²SCAN+rVV10": {"on_each_member's_sign": {"agree": 2, "disagree": 0, "too_close_to_tell": 1}, "on_each_pair's_order": {"agree": 3, "disagree": 0}, "mean_difference": -0.0467, "mean_absolute_difference_as_percent_of_the_mean_size": 11.9, "mean_absolute_difference_in_changes_between_members_as_percent_of_their_mean_size": 17.0}, "rev-vdW-DF2 against r²SCAN+rVV10": {"on_each_member's_sign": {"agree": 3, "disagree": 0}, "on_each_pair's_order": {"agree": 3, "disagree": 0}, "mean_difference": 0.0567, "mean_absolute_difference_as_percent_of_the_mean_size": 10.1, "mean_absolute_difference_in_changes_between_members_as_percent_of_their_mean_size": 6.4}, "ωB97M-V against r²SCAN+rVV10": {"on_each_member's_sign": {"agree": 3, "disagree": 0}, "on_each_pair's_order": {"agree": 2, "disagree": 1}, "mean_difference": 0.00333, "mean_absolute_difference_as_percent_of_the_mean_size": 8.9, "mean_absolute_difference_in_changes_between_members_as_percent_of_their_mean_size": 12.8}, "CCSD(T) on a cluster against r²SCAN+rVV10": {"on_each_member's_sign": {"agree": 3, "disagree": 0}, "on_each_pair's_order": {"agree": 2, "disagree": 1}, "mean_difference": 0.0467, "mean_absolute_difference_as_percent_of_the_mean_size": 10.7, "mean_absolute_difference_in_changes_between_members_as_percent_of_their_mean_size": 12.8}, "RPBE against r²SCAN+rVV10": {"on_each_member's_sign": {"agree": 1, "disagree": 2}, "on_each_pair's_order": {"agree": 3, "disagree": 0}, "mean_difference": 1.25, "mean_absolute_difference_as_percent_of_the_mean_size": 223.2, "mean_absolute_difference_in_changes_between_members_as_percent_of_their_mean_size": 85.1}}}, {"quantity": "the adsorption energy, in eV", "methods_and_checks": ["Plane-wave PAW DFT on slabs in the DFT code, with no zero-point terms. A learned potential proposed the structures, r²SCAN+rVV10 converged them, and any other method is a single point on those. This sort of step missed our check against measurements. Against 4 measured apparent activation energies, of silanes with silica's OH and of water with Al–CH₃, with zero-point terms added, r²SCAN+rVV10 was off by 0.27 eV on average (31% of their mean size), and too low in 2. On the same structures the error was 0.26 eV (30%) in HSE06-D3(BJ), 0.28 eV (33%) in rev-vdW-DF2, 0.48 eV (56%) in RPBE. Of 5 differences over 0.3 eV between those cases, r²SCAN+rVV10 had the right sign in 3, and was off by 0.45 eV (55%) on average. One reference was measured in supercritical CO₂, and one is our slope through two measured rates. No barrier of a metal precursor, or on a nitride, was checked. As a rough test of energies, one molecule's ligand exchanges in r²SCAN+rVV10 released this share of a whole cycle's measured heat, which includes the film's condensation: 72% for Al₂O₃. RPBE has no dispersion term, so can put a state that dispersion binds, as it does a large adsorbed molecule, far too high. The methods' agreement is therefore also counted without it. A value “on a cluster” is a hybrid's on the slab, corrected to the named method on a cluster that is cut from it, and so isn't independent of that hybrid's."], "members": [{"member": "I", "r²SCAN+rVV10": -0.5, "CCSD(T) on a cluster": -0.54, "HSE06-D3(BJ)": -0.67, "rev-vdW-DF2": -0.44, "RPBE": 0.21, "ωB97M-V": -0.54}, {"member": "NEt₂", "r²SCAN+rVV10": -1.07, "CCSD(T) on a cluster": -1.04, "HSE06-D3(BJ)": -1.07, "rev-vdW-DF2": -0.96, "RPBE": 0.36, "ωB97M-V": -1.04}, {"member": "NHtBu", "r²SCAN+rVV10": -1.15, "CCSD(T) on a cluster": -1.13, "HSE06-D3(BJ)": -1.2, "rev-vdW-DF2": -1.09, "RPBE": 0.02, "ωB97M-V": -1.12}], "agreement": {"margin": 0.03, "all methods but CCSD(T) on a cluster and RPBE": {"on_each_member's_sign": {"agree": 3, "disagree": 0}, "on_each_pair's_order": {"agree": 3, "disagree": 0}}, "all methods": {"on_each_member's_sign": {"agree": 0, "disagree": 2, "too_close_to_tell": 1}, "on_each_pair's_order": {"agree": 2, "disagree": 1}}, "HSE06-D3(BJ) against r²SCAN+rVV10": {"on_each_member's_sign": {"agree": 3, "disagree": 0}, "on_each_pair's_order": {"agree": 3, "disagree": 0}, "mean_difference": -0.0733, "mean_absolute_difference_as_percent_of_the_mean_size": 8.1, "mean_absolute_difference_in_changes_between_members_as_percent_of_their_mean_size": 26.2}, "rev-vdW-DF2 against r²SCAN+rVV10": {"on_each_member's_sign": {"agree": 3, "disagree": 0}, "on_each_pair's_order": {"agree": 3, "disagree": 0}, "mean_difference": 0.0767, "mean_absolute_difference_as_percent_of_the_mean_size": 8.5, "mean_absolute_difference_in_changes_between_members_as_percent_of_their_mean_size": 7.7}, "ωB97M-V against r²SCAN+rVV10": {"on_each_member's_sign": {"agree": 3, "disagree": 0}, "on_each_pair's_order": {"agree": 3, "disagree": 0}, "mean_difference": 0.00667, "mean_absolute_difference_as_percent_of_the_mean_size": 3.7, "mean_absolute_difference_in_changes_between_members_as_percent_of_their_mean_size": 10.8}, "CCSD(T) on a cluster against r²SCAN+rVV10": {"on_each_member's_sign": {"agree": 3, "disagree": 0}, "on_each_pair's_order": {"agree": 3, "disagree": 0}, "mean_difference": 0.00333, "mean_absolute_difference_as_percent_of_the_mean_size": 3.3, "mean_absolute_difference_in_changes_between_members_as_percent_of_their_mean_size": 10.8}, "RPBE against r²SCAN+rVV10": {"on_each_member's_sign": {"agree": 0, "disagree": 2, "too_close_to_tell": 1}, "on_each_pair's_order": {"agree": 2, "disagree": 1}, "mean_difference": 1.1, "mean_absolute_difference_as_percent_of_the_mean_size": 121.7, "mean_absolute_difference_in_changes_between_members_as_percent_of_their_mean_size": 110.8}}}, {"quantity": "the reaction energy, in eV", "methods_and_checks": ["Plane-wave PAW DFT on slabs in the DFT code, with no zero-point terms. A learned potential proposed the structures, r²SCAN+rVV10 converged them, and any other method is a single point on those. This sort of step missed our check against measurements. Against 4 measured apparent activation energies, of silanes with silica's OH and of water with Al–CH₃, with zero-point terms added, r²SCAN+rVV10 was off by 0.27 eV on average (31% of their mean size), and too low in 2. On the same structures the error was 0.26 eV (30%) in HSE06-D3(BJ), 0.28 eV (33%) in rev-vdW-DF2, 0.48 eV (56%) in RPBE. Of 5 differences over 0.3 eV between those cases, r²SCAN+rVV10 had the right sign in 3, and was off by 0.45 eV (55%) on average. One reference was measured in supercritical CO₂, and one is our slope through two measured rates. No barrier of a metal precursor, or on a nitride, was checked. As a rough test of energies, one molecule's ligand exchanges in r²SCAN+rVV10 released this share of a whole cycle's measured heat, which includes the film's condensation: 72% for Al₂O₃. RPBE has no dispersion term, so can put a state that dispersion binds, as it does a large adsorbed molecule, far too high. The methods' agreement is therefore also counted without it. A value “on a cluster” is a hybrid's on the slab, corrected to the named method on a cluster that is cut from it, and so isn't independent of that hybrid's."], "members": [{"member": "I", "r²SCAN+rVV10": -0.45, "HSE06-D3(BJ)": -0.48, "rev-vdW-DF2": -0.4, "RPBE": -0.03, "ωB97M-V": -0.52}, {"member": "NEt₂", "r²SCAN+rVV10": -1.15, "HSE06-D3(BJ)": -1.14, "rev-vdW-DF2": -1.06, "RPBE": -0.65, "ωB97M-V": -1.09}, {"member": "NHtBu", "r²SCAN+rVV10": -1.21, "CCSD(T) on a cluster": -1.21, "HSE06-D3(BJ)": -1.25, "rev-vdW-DF2": -1.14, "RPBE": -0.77, "ωB97M-V": -1.16}], "agreement": {"margin": 0.03, "all methods but RPBE and CCSD(T) on a cluster": {"on_each_member's_sign": {"agree": 3, "disagree": 0}, "on_each_pair's_order": {"agree": 3, "disagree": 0}}, "all methods": {"on_each_member's_sign": {"agree": 2, "disagree": 0, "too_close_to_tell": 1}, "on_each_pair's_order": {"agree": 3, "disagree": 0}}, "HSE06-D3(BJ) against r²SCAN+rVV10": {"on_each_member's_sign": {"agree": 3, "disagree": 0}, "on_each_pair's_order": {"agree": 3, "disagree": 0}, "mean_difference": -0.02, "mean_absolute_difference_as_percent_of_the_mean_size": 2.8, "mean_absolute_difference_in_changes_between_members_as_percent_of_their_mean_size": 6.6}, "rev-vdW-DF2 against r²SCAN+rVV10": {"on_each_member's_sign": {"agree": 3, "disagree": 0}, "on_each_pair's_order": {"agree": 3, "disagree": 0}, "mean_difference": 0.07, "mean_absolute_difference_as_percent_of_the_mean_size": 7.5, "mean_absolute_difference_in_changes_between_members_as_percent_of_their_mean_size": 5.3}, "ωB97M-V against r²SCAN+rVV10": {"on_each_member's_sign": {"agree": 3, "disagree": 0}, "on_each_pair's_order": {"agree": 3, "disagree": 0}, "mean_difference": 0.0133, "mean_absolute_difference_as_percent_of_the_mean_size": 6.4, "mean_absolute_difference_in_changes_between_members_as_percent_of_their_mean_size": 17.1}, "RPBE against r²SCAN+rVV10": {"on_each_member's_sign": {"agree": 2, "disagree": 0, "too_close_to_tell": 1}, "on_each_pair's_order": {"agree": 3, "disagree": 0}, "mean_difference": 0.453, "mean_absolute_difference_as_percent_of_the_mean_size": 48.4, "mean_absolute_difference_in_changes_between_members_as_percent_of_their_mean_size": 10.5}}}]}